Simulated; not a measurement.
{"formula": "LiMn4O8", "space_group": "P2_12_12_1", "property": "magnetic ground state among collinear orders", "method": {"name": "r²SCAN+U (U = 1.7 eV on Mn)", "program": "dft", "known_error": "On oxides and halides with a U in our tests, it told rightly whether a magnet has a net moment or is an antiferromagnet in 158 of 184, missed measured ordered moments by 0.3 μB on average, and gave an order to 10 of 11 that really have none. Its competing phases and elements may have used any of our builds. Put on one zero, their energies agreed within 0.13 meV per atom in nine of ten, but about one magnetic run in fifty ended in another state."}, "notes": ["The moments are spins alone, and a site's is that within a sphere whose radius is about 0.4 of its atom's shortest bond.", "A label such as Mn1 counts that element's sites, in the structure's order.", "In our tests on oxides, the gap in r²SCAN with a U missed measured ones by 0.5 eV on average, and was about as often too wide as too narrow.", "With a U, an order of the d orbitals can distort a crystal far more than it really does."], "caution": "Some of these results are doubtful; see the notes after them.", "values": {"magnetic_order": "antiferromagnetic", "kind_of_order_is_decided_in_this_method": true, "net_moment_μB_per_formula_unit": 0.0, "site_moments_μB": {"Mn1": [3.36, -3.36], "Mn3": [2.62, -2.62], "Mn4": [2.59, -2.59], "Mn2": [2.59, -2.59], "O1": [0.04, -0.04], "O4": [0.05, -0.05], "O2": [0.05, -0.05], "O8": [0.06, -0.06]}, "list_of_orders": [{"order": "the ground state's order (spins opposed in none of the Mn2–Mn3 pairs at 2.80 Å, all of the Mn2–Mn4 pairs at 2.84 Å, none at 2.86 Å and none of the Mn2–Mn3 pairs at 2.89 Å)", "energy_meV_per_magnetic_atom": -2.7}, {"order": "spins opposed in none of the Mn2–Mn3 pairs at 2.80 Å, 3/4 of the Mn2–Mn4 pairs at 2.84 Å, 1/4 at 2.86 Å and none of the Mn2–Mn3 pairs at 2.89 Å", "energy_meV_per_magnetic_atom": -1.3}, {"order": "spins opposed in none of the Mn2–Mn3 pairs at 2.80 Å, half of the Mn2–Mn4 pairs at 2.84 Å, half at 2.86 Å and none of the Mn2–Mn3 pairs at 2.89 Å", "energy_meV_per_magnetic_atom": -0.3}, {"order": "parallel spins", "energy_meV_per_magnetic_atom": 0}, {"order": "spins opposed in all of the Mn2–Mn3 pairs at 2.80 Å, none of the Mn2–Mn4 pairs at 2.84 Å, none at 2.86 Å and none of the Mn2–Mn3 pairs at 2.89 Å", "energy_meV_per_magnetic_atom": 2.5}]}, "structure": {"cell": {"a": 8.079, "b": 8.092, "c": 8.36}, "sites": [["Li", "4a", 0.0052, 0.0047, 0.4991], ["Mn", "4a", 0.1205, 0.8719, 0.8741], ["Mn", "4a", 0.1216, 0.1263, 0.1249], ["Mn", "4a", 0.1251, 0.3825, 0.3658], ["Mn", "4a", 0.127, 0.6243, 0.614], ["O", "4a", 0.1043, 0.8994, 0.1342], ["O", "4a", 0.1051, 0.111, 0.8994], ["O", "4a", 0.1155, 0.616, 0.3865], ["O", "4a", 0.1162, 0.3894, 0.5931], ["O", "4a", 0.1346, 0.631, 0.8466], ["O", "4a", 0.1359, 0.1473, 0.3553], ["O", "4a", 0.1371, 0.3676, 0.1348], ["O", "4a", 0.1456, 0.8572, 0.6197]], "relaxed_in": "r²SCAN+U (U = 1.7 eV on Mn)", "starting_structure": "a measured one from the Crystallography Open Database"}, "ground_state": {"method": "r²SCAN+U", "program": "dft", "energy_above_hull_meV_per_atom": 34}, "notes_on_the_results": {"notes": ["By their coarse meshes of k-points, the list's energies can be several meV off.", "The crystal's relaxation began in space group P2_13 with 52 atoms in the primitive cell, and didn't keep that symmetry.", "Spins are parallel out to 2.81 Å, and opposed in all of the Mn2–Mn4 pairs at 2.83 Å and in all of the Mn3–Mn4 pairs at 2.85 Å.", "This is the lowest state found from 91 collinear starts. The list's distances and energies, per Mn, are from rougher runs with fewer k-points, on the structure relaxed from parallel spins. With the two compared states relaxed and with the full k-points, this state lies 4.7 meV per Mn below parallel spins. The list leaves out further states, from −0.2 up.", "The electrons with a U may settle in several states, and this is the lowest that a search found in this cell. The orbitals with a U have less symmetry than the starting structure, and the atoms were free to follow. A run that starts from free atoms' orbitals, with high parallel spins, ends instead in a metal. That lies 3 meV per atom above the lowest state that a search of the orbitals finds, with both on a starting guess that a learned potential had relaxed and DFT hadn't."]}}